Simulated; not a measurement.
{"formula": "Nb2VCo3", "space_group": "P6_3/mmc", "property": "plasma frequency and Fermi velocity", "method": {"name": "r²SCAN", "program": "The DFT code and BoltzTraP2 26.3.1", "known_error": "In our tests on 28 metals, its plasma frequencies missed the measured ones by 13% in the median and were mostly too high, most of all in the magnets Fe and FeSn, at 1.7 and 2.6 times the measured."}, "notes": ["BoltzTraP2 interpolated the bands from 571 irreducible k-points. The sums over the Fermi surface are at 300 K, without spin–orbit coupling. The plasma frequency is Drude's, unscreened. All electrons are taken to have one mean free path λ, which isn't calculated. Correlations that make electrons heavier are left out.", "These are the figures of the magnetic order that is given, and can change much with that order.", "The remaining notes are on the crystal's structure and ground state.", "r²SCAN puts the magnetic metals Cr, Fe and Co too low in energy beside many of their compounds, so one that has been made can seem unstable, most of all where that element is among its competing phases.", "r²SCAN can give a metal moments that are too large, or that the real one lacks, and can choose the wrong order."], "caution": "The crystal's structure or ground state is in some doubt; see the notes after the results.", "values": {"plasma_frequency_eV": 2.76, "rms_fermi_velocity_1e5_m_per_s": 2.02, "resistivity_times_mean_free_path_1e-16_ohm_m2": 14.4, "lowest_plasma_frequency_eV": 2.62, "highest_plasma_frequency_eV": 3.02, "resistivity_times_mean_free_path_along_best_axis_1e-16_ohm_m2": 12.6, "resistivity_times_mean_free_path_along_worst_axis_1e-16_ohm_m2": 15.5, "spin_polarisation_of_current_percent": 5}, "structure": {"cell": {"a": 4.898, "c": 7.65}, "sites": [["Nb", "4f", "1/3", "2/3", 0.0634], ["V", "2a", 0, 0, 0], ["Co", "6h", 0.8283, 0.6566, 0.25]], "relaxed_in": "r²SCAN", "starting_structure": "a calculated one from the Open Quantum Materials Database"}, "ground_state": {"method": "r²SCAN", "program": "dft", "energy_above_hull_meV_per_atom": 15, "magnetic_order": "ferrimagnetic"}, "notes_on_the_results": {"notes": ["The plasma frequency is 2.62 eV in the ab plane and 3.02 along c, with a root mean square of 2.76.", "The resistivity times λ is 15.5 × 10⁻¹⁶ Ω m² in the ab plane and 12.6 along c, with a harmonic mean of 14.4.", "The mean plasma frequency is 2.00 eV for the majority spin and 1.90 eV for the minority spin, which add in squares. In these sums the two spins have 0.39 and 0.55 states per eV and atom, with root-mean-square velocities of 2.29 and 1.82 × 10⁵ m/s. With one relaxation time, the current's spin polarisation is 5%, in favour of the majority spin.", "The remaining notes are on the crystal's structure and ground state.", "In its magnetic order, a distortion strains the crystal by up to 1.6%, which is averaged out in the structure that is given."]}, "run_times": {"this_property": ["r²SCAN single point with band energies, 6 runs (12 atoms, 600 k-points, spin-polarised): from 34 s (bands at 93 k-points) to 49 s (bands at 320 k-points) on 16 vCPUs (AMD EPYC), summing to 4.0 min.", "BoltzTraP2, band interpolation and Boltzmann transport, 3 runs (12 atoms, 18 bands): from 7 s (93 irreducible k-points) to 10 s (571 irreducible k-points) on 4 vCPUs (AMD EPYC), summing to 24 s.", "Together these used 66 vCPU-minutes."]}}